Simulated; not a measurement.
{"formula": "CdH2Cl2", "space_group": "C2/m", "property": "band gap", "method": {"name": "HSE06, without phonons or spin–orbit coupling, but for the values that name the coupling", "program": "dft"}, "notes": ["Coordinates of k are in the reciprocal axes of the conventional cell."], "structure": {"cell": {"a": 6.625, "b": 3.827, "c": 8.081, "beta": 90.6}, "sites": [["Cd", "2a", 0, 0, 0], ["H", "4i", 0.0556, 0, 0.5068], ["Cl", "4i", 0.331, 0, 0.8217]], "relaxed_in": "r²SCAN+rVV10", "starting_structure": "a calculated one from the Alexandria database"}, "values": {"band_gap_eV": 5.51, "gap_type": "direct", "valence_top_at": "zone-boundary point k = (0, 0, 0.5)", "conduction_bottom_at": "zone-boundary point k = (0, 0, 0.5)", "least_direct_gap_eV": 5.51, "band_gap_with_spin_orbit_eV": 5.49}, "ground_state": {"method": "r²SCAN+rVV10", "program": "dft", "energy_above_hull_meV_per_atom": 11, "band_gap_eV": 4.7, "magnetic_order": "none"}, "notes_on_the_results": {"notes": ["The valence bands are as high at Γ, to within 0.01 eV.", "The gap with spin–orbit coupling is HSE06's, less the 0.02 eV that the coupling takes from the gap in r²SCAN on this structure."], "on_the_method": {"known_error": "In our tests on ten ionic halides to which it gave 4 to 6 eV, HSE06 was 1.1 to 2.6 eV narrower than the measured band gap."}}, "run_times": {"this_property": ["HSE06 single point with band energies (5 atoms, 50 k-points, bands at 4 k-points): 6 s on 16 vCPUs (AMD EPYC).", "r²SCAN single point, 2 runs (5 atoms): 7 s (108 k-points) and 11 s (360 k-points) on 4 vCPUs (AMD EPYC).", "r²SCAN single point with band energies, 2 runs (5 atoms, 108 k-points): 3 s (bands at 10 k-points) and 7 s (bands at 147 k-points) on 4 vCPUs (AMD EPYC).", "r²SCAN+SOC single point with band energies (5 atoms, 108 k-points, with a search for the band edges over many further k-points): 5 s on 16 vCPUs (AMD EPYC).", "Together these used 4.8 vCPU-minutes.", "Of these, the runs added for a study of the band edges with spin–orbit coupling (methods run: r²SCAN, r²SCAN+SOC) used 3.2 vCPU-minutes.", "A calculation may also rest on runs that weren't added for it."]}}